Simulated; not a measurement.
{"formula": "ZnCrTiS4", "space_group": "Imma", "property": "dielectric response", "method": {"name": "r²SCAN+U (U = 1 eV on Cr and 1.4 eV on Ti) finite displacements for the vibrations and the Born charges, by forces and Berry phases, and HSE06 perturbation theory for the electronic permittivity, at 0 K, in its magnetic order and averaged over that order's domains", "program": "dft", "known_error": "In our tests of this method on magnetic insulators in which HSE06 gave a value, most of them with a U, the electronic permittivity was typically 5% from the measured one (12 crystals, whose mean errors reached 10%), and the static one typically 7% (15, many measured at room temperature, whose mean errors reached 21%)."}, "notes": ["Perturbation theory here doesn't take r²SCAN with spin, so the electronic permittivity is HSE06's, on the same structure.", "The indices and the reflectance, at normal incidence, hold well below the gap and above the vibrations, and the polarisability is by Clausius and Mossotti's relation. A single permittivity is a mean over directions, and the single index and the reflectance follow from the mean electronic permittivity. The principal indices are listed lowest first, and the birefringence is their spread.", "Tensors have x along a and y in the plane of a and b, and a Born tensor is that of the atom at its site's listed position, with a row for each direction of the field. An element's sites are numbered in the structure's order.", "The listed frequencies are harmonic, at Γ and transverse, with each degenerate set given once. Stability away from Γ wasn't calculated.", "The remaining notes are on the crystal's structure and ground state.", "r²SCAN can choose the wrong magnetic order, or give one to a crystal that really has none."], "caution": "Some of these results are doubtful; see the notes after them.", "values": {"static_permittivity": 11.7, "electronic_permittivity": 7.48, "ionic_permittivity": 4.19, "refractive_index": 2.73, "principal_refractive_indices": [2.717, 2.731, 2.755], "birefringence": 0.038, "reflectance_below_the_gap": 0.216, "electronic_polarisability_Å3_per_formula_unit": 21.3, "static_permittivity_tensor": [[12.9, 0, 0], [0, 11.1, 0], [0, 0, 11.1]], "electronic_permittivity_tensor": [[7.59, 0, 0], [0, 7.46, 0], [0, 0, 7.38]], "born_charges_e": [{"site": "Zn", "mean": 2.23, "tensor": [[2.43, 0, 0], [0, 2.05, 0], [0, 0, 2.21]]}, {"site": "Cr", "mean": 2.24, "tensor": [[1.7, 0, 0], [0, 2.9, 0.59], [0, 0.58, 2.12]]}, {"site": "Ti", "mean": 3.21, "tensor": [[4.15, 0, 1.23], [0, 2.45, 0], [1.38, 0, 3.03]]}, {"site": "S1", "mean": -2.01, "tensor": [[-2.23, 0, 0], [0, -1.78, -0.14], [0, 0, -2.03]]}, {"site": "S2", "mean": -1.82, "tensor": [[-1.9, 0, 0.02], [0, -1.92, 0], [-0.06, 0, -1.65]]}], "infrared_active_frequencies_cm-1": [111, 119, 122, 133, 135, 188, 235, 246, 250, 267, 274, 287, 293, 296, 308, 309, 369, 371, 386, 390], "permittivity_that_each_adds": [0.12, 0.31, 0.11, 0.0, 0.0, 0.06, 0.09, 0.0, 0.07, 0.61, 0.27, 0.0, 0.84, 0.01, 0.7, 0.6, 0.09, 0.11, 0.19, 0.02], "other_optical_frequencies_cm-1": [124, 129, 131, 133, 176, 226, 229, 233, 242, 245, 277, 279, 284, 285, 301, 338, 341, 346, 383], "highest_polar_longitudinal_frequency_cm-1": 409}, "structure": {"cell": {"a": 7.081, "b": 7.216, "c": 10.08}, "sites": [["Zn", "4e", 0, 0.25, 0.6279], ["Cr", "4a", 0, 0, 0], ["Ti", "4c", 0.25, 0.25, 0.25], ["S", "8h", 0, 0.012, 0.2405], ["S", "8i", 0.2301, 0.25, 0.0049]], "relaxed_in": "r²SCAN", "starting_structure": "a calculated one from the Alexandria database"}, "ground_state": {"method": "r²SCAN", "program": "dft", "energy_above_hull_meV_per_atom": 35, "magnetic_order": "antiferromagnetic", "kind_of_order_is_decided_in_this_method": false}, "notes_on_the_results": {"notes": ["In r²SCAN the gap is under 0.3 eV, so the crystal was relaxed again in r²SCAN+U, with a U of 1 eV on Cr and 1.4 eV on Ti. These results are for that crystal, and the structure that is given is the one from which it began. The new cell is 1.4% larger, and its gap on the k-mesh is 1.01 eV.", "Of the 4.19 that the ions add to the mean permittivity, 0.84 comes from the vibration at 293 cm⁻¹ (kinetic energy 53% S, 29% Ti and 18% Cr), 0.70 from that at 308 cm⁻¹ (54% Cr and 44% S) and 0.61 from that at 267 cm⁻¹ (53% S and 42% Ti). The lowest vibration that adds 0.1 or more is at 111 cm⁻¹ (47% Zn, 28% Ti and 25% S), and adds 0.12. The polar vibrations' mean frequency, weighted by what each adds and taken over inverse squares, is 226 cm⁻¹.", "The lowest optical vibration's kinetic energy is 47% Zn, 28% Ti and 25% S, and the highest one's 70% S and 23% Ti.", "Where the gap without exact exchange is narrow or closed, as it is here, HSE06's electronic permittivity can be far off.", "The structure's symmetry forbids piezoelectricity.", "For comparison, the crystal was relaxed again and calculated wholly in PBEsol, with a U of 2.8 eV on Cr and 4 eV on Ti. Against the new cell's, its volume there is 1.3% smaller. Its gap on the k-mesh is then 1.26 eV. That gives a mean electronic permittivity of 8.63 and a static one of 12.0, with the lowest vibration at 109 cm⁻¹. That relaxation, and any run in PBEsol with phonons or Berry phases, count in this record's times, but not in its values.", "The remaining notes are on the crystal's structure and ground state.", "The magnetic order is undecided, since the lowest states are too close to rank with confidence.", "In its magnetic order, a distortion strains the crystal by up to 0.3% and shifts atoms by up to 0.04 Å, which is averaged out in the structure that is given.", "Calculated moments can open a gap as narrow as this crystal's in one that is really a metal, as r²SCAN's do in TaSe₂, though a real gap may also be wider."]}, "run_times": {"this_property": ["r²SCAN+U single point, 3 runs (28 atoms, spin-polarised): from 11 s (24 k-points) to 55 s (75 k-points) on 16 vCPUs (AMD EPYC), summing to 78 s.", "r²SCAN+U search for the lowest filling of the orbitals (28 atoms, 4 k-points, spin-polarised, light settings): 4.2 min on 4 vCPUs (Intel Xeon).", "r²SCAN+U relaxation (28 atoms, 32 k-points, spin-polarised, 5 steps): 31 s on 16 vCPUs (AMD EPYC).", "r²SCAN+U single point with band energies, 3 runs (28 atoms, 75 k-points, spin-polarised): from 27 s (bands at 15 k-points) to 45 s (bands at 55 k-points) on 16 vCPUs (AMD EPYC), summing to 1.8 min.", "r²SCAN+U finite-difference Γ-point phonons with their ground state (28 atoms, 63 k-points, spin-polarised): 38 min on 16 vCPUs (AMD EPYC).", "r²SCAN+U single point with Berry-phase polarisation, 51 runs (28 atoms, 6×6×6 k-mesh, spin-polarised): 84 s to 15 min each on 16 vCPUs, summing to 3.4 h.", "HSE06 single point (28 atoms, 18 k-points, spin-polarised): 24 min on 16 vCPUs (AMD EPYC).", "HSE06 DFPT permittivity and Born charges with their ground state (28 atoms, 18 k-points, further k-points of its own for the field's response, spin-polarised): 2.1 h on 32 vCPUs (Intel Xeon).", "PBEsol+U single point, 2 runs (28 atoms, 24 k-points, spin-polarised): 66 to 99 s each on 4 vCPUs (Intel Xeon).", "PBEsol+U single point (28 atoms, 81 k-points, spin-polarised): 21 s on 16 vCPUs (AMD EPYC).", "PBEsol+U search for the lowest filling of the orbitals (28 atoms, 4 k-points, spin-polarised, light settings): 3.8 min on 4 vCPUs (Intel Xeon).", "PBEsol+U relaxation (28 atoms, 24 k-points, spin-polarised, 5 steps): 20 s on 16 vCPUs (AMD EPYC).", "PBEsol+U single point with band energies, 3 runs (28 atoms, 81 k-points, spin-polarised): from 29 s (bands at 30 k-points) to 80 s (bands at 55 k-points) on 16 vCPUs, summing to 2.4 min.", "PBEsol+U DFPT Γ-point phonons, permittivity and Born charges with their ground state (28 atoms, 32 k-points, spin-polarised): 3.2 h on 16 vCPUs (AMD EPYC).", "Together these used 191 vCPU-hours."]}}